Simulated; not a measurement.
{"formula": "Fe2Ni8Rh", "space_group": "C2/m", "property": "orbital make-up of the electronic states", "method": {"name": "r²SCAN, with Löwdin's projections of the states", "program": "our DFT code", "known_error": "In our tests on 61 crystals, our DFT code and VASP agreed within 0.05 eV on a centre and 1 point on a share nine times in ten, but another choice of orbitals often changes a share by 10 to 60% of itself, and typically moves a centre by 0.1 eV, or by 0.3 for an early metal's d and 0.7 for a metal's p."}, "notes": ["Our DFT code projects the states on free atoms' orbitals, made orthogonal by Löwdin's method, and our own script averages over energy, so counts and shares are approximate.", "A shell's centre is the mean energy of the middle 80% of its filled states, over all its element's atoms, and its marks are the means around their 10% and 90% points. Its count includes its share of the bonds, so a formally empty shell has one too.", "Energies are from the Fermi level, and states are counted down to −12 eV. A shell may have gaps between its marks, so its centre is a mean and needn't be a level. Weight in a distant band can pull a mark far out, and the centre too.", "Densities of states are of both spins, and are converged to about 5%, except beside narrow peaks and in dips. Those at the Fermi level are averaged over about 0.1 eV, so beside a steep edge they take in its tail.", "The rest of the states lies in shells that aren't named, such as most elements' outer s, or in no orbital, as between the atoms. Most metals' empty p shells aren't projected on, so their neighbours' counts and shares take in part of that weight.", "The remaining notes are on the crystal's structure and ground state.", "r²SCAN puts the magnetic metals Cr, Fe and Co too low in energy beside many of their compounds, so one that has been made can seem unstable, most of all where that element is among its competing phases.", "r²SCAN can give a metal moments that are too large, or that the real one lacks, and can choose the wrong order."], "caution": "The crystal's structure or ground state is in some doubt; see the notes after the results.", "structure": {"cell": {"a": 12.772, "b": 3.538, "c": 5.619, "beta": 105.41}, "sites": [["Fe", "4i", 0.3602, 0, 0.8133], ["Ni", "4i", 0.0912, 0, 0.4598], ["Ni", "4i", 0.1837, 0, 0.9048], ["Ni", "4i", 0.2723, 0, 0.3651], ["Ni", "4i", 0.4528, 0, 0.2782], ["Rh", "2a", 0, 0, 0]], "relaxed_in": "r²SCAN", "starting_structure": "a calculated one from the Alexandria database"}, "values": {"filled_shells": {"Fe 3d": {"electrons_per_atom": 6.6, "centre_eV": -3.51, "lower_mark_eV": -5.3, "upper_mark_eV": -1.2}, "Ni 3d": {"electrons_per_atom": 8.8, "centre_eV": -2.27, "lower_mark_eV": -4.3, "upper_mark_eV": -0.8}, "Rh 4d": {"electrons_per_atom": 8.4, "centre_eV": -3.14, "lower_mark_eV": -5.4, "upper_mark_eV": -0.8}}, "states_at_the_fermi_level_per_eV_per_atom": 0.86, "mean_states_per_eV_per_atom_in_ranges_from_the_fermi_level": {"−1.5 to 0 eV": 1.64, "−0.3 to 0 eV": 0.89, "0 to 0.3 eV": 0.69, "0 to 1.5 eV": 0.82}, "shares_at_the_fermi_level_percent": {"Ni 3d": 74, "Fe 3d": 10, "Rh 4d": 5, "the rest": 11}, "states_at_the_fermi_level_per_eV_per_atom_of_its_element": {"Fe 3d": 0.5, "Ni 3d": 0.88, "Rh 4d": 0.49}}, "ground_state": {"method": "r²SCAN", "program": "our DFT code", "energy_above_hull_meV_per_atom": 29, "magnetic_order": "ferromagnetic"}, "notes_on_the_results": {"notes": ["Within 1.5 eV of the Fermi level the density of states, per eV and atom and averaged over about 0.1 eV, is highest (2.74) at −1.30 eV. Within 1.5 eV of the Fermi level it is lowest (0.63) at +0.20 eV.", "The remaining notes are on the crystal's structure and ground state.", "The ground state leaves out spin–orbit coupling, which is strong on Rh, and can change or remove the moments, and with them the order and any gap."]}, "run_times": {"this_property": ["Our DFT code, r²SCAN single point with density of states (11 atoms, 700 k-points, 4,332-point k-mesh for the density of states, spin-polarised): 3.9 min on 16 vCPUs (AMD EPYC)."]}}